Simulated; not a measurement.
{"material": "amorphous Sc₀.₆Ge₀.₄O₁.₂₄N₀.₃₁ on 4H-SiC", "family": "amorphous insulators on GaN and silicon carbide", "design": {"channel": "4H-SiC", "host": "Sc", "guest": "Ge", "share": 0.4, "nitrogen": 0.2}, "what": "one cell of amorphous Sc₀.₆Ge₀.₄O₁.₂₄N₀.₃₁", "formula": "Sc27Ge18N15O54", "method": "Quenched from the melt with the learned potential PET-MAD, which also gave the vibrations, and relaxed with its cell in r²SCAN (our DFT code). The gap with vibrations is from one snapshot, so its difference from the gap at rest is noisy. A gap is at Γ. It passes over one filled level for every 20 anions, and up to as many empty ones that are spread over fewer than ten atoms. The optical permittivity is from r²SCAN in VASP.", "check_against_measurements": {"summary": "Barriers for holes were compared with 18 photoemission values from three groups, mostly of simple oxides on GaN. A change of insulator within one group's values was 0.63 eV off, against 1.03 eV for predicting no change, but among the metal oxides alone it was hardly better than predicting no change. Barriers for electrons failed the same check (1.6 eV off, no better than no change), and oxynitrides, the interface's own dipole and the other properties are unchecked.", "properties": {"barrier for holes": {"bar": "missed, with an error in a change of 0.63 eV, where 0.5 was allowed and predicting no change gives 1.03", "least_change_taken_as_resolved": "0.65 eV"}}, "failed": {"barrier for electrons": "an error in a change of 1.63 eV, against a bar of 0.50 and 1.60 for predicting no change"}}, "known_limit": "Against 12 measured cases on GaN and SiC, ten of this method's conduction edges were within about 0.8 eV, as often high as low. MgO's was about 3 eV too low, and that of an oxide of Al and Ti 1.5 eV too high. So a change in the barrier for electrons between insulators was no better than predicting none.", "caveats": ["By our own rule, a cell is partly crystallised if its cations' strongest Bragg peak is over half a perfect crystal's. Glassy ones have 0.15 to 0.4 of it, and some lie between.", "The hybrid's gaps of these glasses can miss those of real films by about 2 eV either way. Silica's is 9.9 eV against a measured 8.9 (Afanas'ev and Stesmans, 2000), and MgO's barriers on GaN are 2.3 eV for holes and 0.1 for electrons, against a measured 1.2 and 2.8 (Supardan and colleagues, 2019)."], "quench_ps": 13.8, "partly_crystallised": false, "density_g_cm3": 3.764, "optical_permittivity_zz": 3.815, "gap_ev": {"r2scan": 3.462, "hse06": 4.411, "dielectric_dependent_pbe0": 5.26, "dielectric_dependent_pbe0_with_vibrations": 4.837}, "cations": {"Ge": {"anions_around": 4.167, "median_bond_angstrom": 1.815}, "Sc": {"anions_around": 5.889, "median_bond_angstrom": 2.126}}, "largest_force_left_ev_angstrom": 0.047, "structure_from_learned_potential": {"lattice_angstrom": [[11.644, 0.0, 0.0], [0.0, 11.644, 0.0], [0.0, 0.0, 11.644]], "sites_fractional": [["Sc", 0.5168, 0.4688, 0.5562], ["Ge", 0.3872, 0.3195, 0.0531], ["Ge", 0.7903, 0.5675, 0.253], ["Ge", 0.8118, 0.3663, 0.9405], ["Sc", 0.4278, 0.9584, 0.7699], ["O", 0.261, 0.6055, 0.5424], ["O", 0.2728, 0.2436, 0.4971], ["N", 0.7294, 0.1863, 0.6128], ["Sc", 0.6463, 0.1803, 0.4332], ["O", 0.6269, 0.2134, 0.8233], ["O", 0.8665, 0.3217, 0.802], ["O", 0.8899, 0.3928, 0.5797], ["Ge", 0.6491, 0.2531, 0.1108], ["O", 0.0351, 0.9093, 0.8013], ["O", 0.0696, 0.0581, 0.3484], ["O", 0.0339, 0.7579, 0.2589], ["O", 0.4899, 0.0998, 0.4869], ["O", 0.9115, 0.8131, 0.4677], ["O", 0.0139, 0.5259, 0.7587], ["Ge", 0.8693, 0.1266, 0.5786], ["O", 0.0216, 0.2679, 0.3799], ["Sc", 0.8612, 0.6655, 0.5246], ["Ge", 0.3069, 0.3942, 0.7647], ["Ge", 0.464, 0.0595, 0.0538], ["O", 0.5161, 0.6255, 0.6506], ["O", 0.0242, 0.61, 0.483], ["Sc", 0.2842, 0.1631, 0.8512], ["N", 0.8347, 0.1142, 0.4249], ["O", 0.1134, 0.4249, 0.5794], ["Ge", 0.9072, 0.6334, 0.7795], ["O", 0.3792, 0.8597, 0.5814], ["Sc", 0.0165, 0.3536, 0.7059], ["Sc", 0.6873, 0.0733, 0.7451], ["O", 0.1849, 0.3024, 0.7804], ["O", 0.4785, 0.5538, 0.2032], ["N", 0.405, 0.3381, 0.8677], ["N", 0.9108, 0.6902, 0.9221], ["Sc", 0.3028, 0.4719, 0.2342], ["O", 0.2594, 0.0326, 0.5145], ["Sc", 0.3637, 0.6933, 0.6536], ["O", 0.8714, 0.6274, 0.1412], ["Sc", 0.5307, 0.9217, 0.5121], ["O", 0.8598, 0.5218, 0.3744], ["Sc", 0.1447, 0.6584, 0.3543], ["Sc", 0.2634, 0.428, 0.4894], ["N", 0.4965, 0.7776, 0.3573], ["O", 0.614, 0.1023, 0.0939], ["O", 0.2658, 0.5411, 0.799], ["N", 0.3795, 0.124, 0.713], ["Sc", 0.8815, 0.8067, 0.1755], ["Sc", 0.5464, 0.407, 0.3068], ["O", 0.2663, 0.9836, 0.8575], ["O", 0.9259, 0.4442, 0.9994], ["O", 0.6402, 0.2575, 0.2642], ["O", 0.7037, 0.8922, 0.1055], ["O", 0.7551, 0.9698, 0.8932], ["Sc", 0.751, 0.3495, 0.671], ["Sc", 0.1097, 0.6103, 0.6304], ["O", 0.3675, 0.4089, 0.6295], ["O", 0.5758, 0.9633, 0.6745], ["O", 0.0757, 0.9458, 0.5613], ["O", 0.4061, 0.4618, 0.4016], ["O", 0.437, 0.9957, 0.187], ["N", 0.8459, 0.9802, 0.6379], ["O", 0.9038, 0.1445, 0.1816], ["Sc", 0.5677, 0.9074, 0.228], ["O", 0.7806, 0.5915, 0.6992], ["O", 0.6825, 0.7896, 0.5104], ["Ge", 0.6214, 0.7, 0.4045], ["Sc", 0.8075, 0.0609, 0.0746], ["Ge", 0.4276, 0.6933, 0.2439], ["N", 0.6229, 0.7325, 0.9106], ["O", 0.4793, 0.7732, 0.1274], ["N", 0.36, 0.1668, 0.0162], ["O", 0.6873, 0.4796, 0.1923], ["O", 0.3761, 0.7915, 0.7991], ["O", 0.2834, 0.6553, 0.2477], ["Ge", 0.2986, 0.557, 0.9537], ["Sc", 0.1244, 0.1509, 0.4864], ["Ge", 0.9715, 0.8878, 0.6583], ["Sc", 0.2021, 0.8327, 0.8433], ["O", 0.6224, 0.5551, 0.4338], ["N", 0.2773, 0.4425, 0.055], ["O", 0.5937, 0.4215, 0.71], ["Sc", 0.4434, 0.759, 0.9568], ["N", 0.5037, 0.9488, 0.9434], ["N", 0.777, 0.2412, 0.0244], ["O", 0.1627, 0.4775, 0.3445], ["O", 0.4542, 0.5801, 0.9441], ["O", 0.0081, 0.1844, 0.6159], ["O", 0.26, 0.7046, 0.9682], ["Ge", 0.9869, 0.5835, 0.0274], ["Ge", 0.5645, 0.3445, 0.8631], ["Ge", 0.6463, 0.8774, 0.9597], ["Sc", 0.629, 0.5971, 0.7841], ["N", 0.5445, 0.3487, 0.04], ["O", 0.7317, 0.7077, 0.2916], ["O", 0.6329, 0.9799, 0.3775], ["O", 0.9281, 0.9234, 0.0533], ["N", 0.9548, 0.7319, 0.6667], ["N", 0.6832, 0.4587, 0.9067], ["O", 0.1902, 0.8145, 0.4224], ["Ge", 0.2256, 0.8848, 0.5509], ["Ge", 0.366, 0.1401, 0.5637], ["O", 0.3982, 0.3302, 0.214], ["O", 0.8725, 0.9271, 0.2889], ["Ge", 0.9456, 0.147, 0.3205], ["Sc", 0.0331, 0.8883, 0.3693], ["Sc", 0.9044, 0.8668, 0.902], ["Sc", 0.9938, 0.4296, 0.444], ["Sc", 0.5904, 0.5307, 0.05], ["Sc", 0.7892, 0.9308, 0.4403], ["O", 0.5923, 0.3369, 0.4689], ["O", 0.1931, 0.7818, 0.6707]]}, "structure_after_r2scan": {"lattice_angstrom": [[11.987, 0.098, -0.266], [0.098, 11.534, -0.027], [-0.266, -0.027, 11.48]], "sites_fractional": [["Sc", 0.51, 0.4605, 0.5609], ["Ge", 0.3965, 0.3208, 0.044], ["Ge", 0.7699, 0.5794, 0.2584], ["Ge", 0.8192, 0.3666, 0.938], ["Sc", 0.4286, 0.9563, 0.7654], ["O", 0.2608, 0.6023, 0.5379], ["O", 0.2571, 0.2449, 0.4917], ["N", 0.735, 0.1855, 0.6219], ["Sc", 0.651, 0.1767, 0.4374], ["O", 0.5938, 0.1759, 0.8226], ["O", 0.8605, 0.335, 0.794], ["O", 0.8923, 0.402, 0.571], ["Ge", 0.6558, 0.2605, 0.106], ["O", 0.0487, 0.9009, 0.8059], ["O", 0.0556, 0.0579, 0.3505], ["O", 0.0375, 0.7572, 0.2486], ["O", 0.4828, 0.1178, 0.4803], ["O", 0.9352, 0.8352, 0.4899], ["O", 0.0194, 0.5248, 0.7633], ["Ge", 0.871, 0.1213, 0.5947], ["O", 0.0097, 0.2696, 0.3843], ["Sc", 0.8744, 0.6717, 0.5234], ["Ge", 0.2957, 0.3903, 0.7586], ["Ge", 0.477, 0.0579, 0.0565], ["O", 0.5164, 0.6152, 0.654], ["O", 0.0325, 0.6138, 0.4771], ["Sc", 0.2844, 0.1585, 0.8503], ["N", 0.8344, 0.1065, 0.4363], ["O", 0.1135, 0.4257, 0.578], ["Ge", 0.9155, 0.6336, 0.776], ["O", 0.3765, 0.8618, 0.5846], ["Sc", 0.0145, 0.3555, 0.704], ["Sc", 0.6835, 0.0614, 0.7398], ["O", 0.1791, 0.3001, 0.7763], ["O", 0.4816, 0.5545, 0.2133], ["N", 0.3927, 0.3269, 0.8612], ["N", 0.8968, 0.7033, 0.9169], ["Sc", 0.3134, 0.4702, 0.233], ["O", 0.2645, 0.0304, 0.4885], ["Sc", 0.3661, 0.6924, 0.6512], ["O", 0.8448, 0.6393, 0.1426], ["Sc", 0.5072, 0.9412, 0.4982], ["O", 0.8555, 0.546, 0.3767], ["Sc", 0.1524, 0.6559, 0.3539], ["Sc", 0.2599, 0.4265, 0.4854], ["N", 0.4972, 0.7797, 0.3767], ["O", 0.6219, 0.1096, 0.0854], ["O", 0.263, 0.541, 0.7914], ["N", 0.3632, 0.1147, 0.7031], ["Sc", 0.8976, 0.8132, 0.1554], ["Sc", 0.5525, 0.4088, 0.3126], ["O", 0.2774, 0.9811, 0.8621], ["O", 0.9312, 0.4531, 0.0035], ["O", 0.6461, 0.2621, 0.2633], ["O", 0.7108, 0.89, 0.1052], ["O", 0.7443, 0.9633, 0.8881], ["Sc", 0.7505, 0.3588, 0.6455], ["Sc", 0.1172, 0.6092, 0.6332], ["O", 0.3675, 0.3999, 0.6305], ["O", 0.5704, 0.958, 0.6618], ["O", 0.0941, 0.9647, 0.5788], ["O", 0.4092, 0.4459, 0.4078], ["O", 0.4682, 0.996, 0.1948], ["N", 0.8602, 0.9783, 0.6659], ["O", 0.8766, 0.1425, 0.1921], ["Sc", 0.5865, 0.8897, 0.2331], ["O", 0.7858, 0.5924, 0.7004], ["O", 0.7223, 0.7662, 0.5091], ["Ge", 0.6203, 0.6957, 0.4218], ["Sc", 0.7978, 0.0622, 0.0668], ["Ge", 0.431, 0.6948, 0.2562], ["N", 0.6171, 0.7233, 0.9211], ["O", 0.4811, 0.7693, 0.1368], ["N", 0.3726, 0.1646, 0.0165], ["O", 0.684, 0.4768, 0.1956], ["O", 0.3799, 0.7881, 0.7986], ["O", 0.292, 0.6548, 0.256], ["Ge", 0.3016, 0.558, 0.9497], ["Sc", 0.118, 0.1447, 0.4937], ["Ge", 0.9864, 0.8858, 0.6514], ["Sc", 0.2083, 0.8334, 0.8421], ["O", 0.6138, 0.5481, 0.441], ["N", 0.2869, 0.4425, 0.0507], ["O", 0.6037, 0.4109, 0.7439], ["Sc", 0.4428, 0.7613, 0.9607], ["N", 0.5072, 0.9424, 0.9466], ["N", 0.7743, 0.2436, 0.0126], ["O", 0.1716, 0.4762, 0.3358], ["O", 0.4508, 0.5791, 0.9425], ["O", 0.0042, 0.1873, 0.622], ["O", 0.262, 0.7055, 0.9681], ["Ge", 0.8482, 0.5821, 0.998], ["Ge", 0.5426, 0.3134, 0.8499], ["Ge", 0.6462, 0.8709, 0.9603], ["Sc", 0.639, 0.5991, 0.7878], ["N", 0.5534, 0.3533, 0.016], ["O", 0.6934, 0.7088, 0.2854], ["O", 0.6351, 0.9772, 0.3909], ["O", 0.9239, 0.9383, 0.0377], ["N", 0.9704, 0.7283, 0.6712], ["N", 0.7246, 0.5036, 0.9408], ["O", 0.1843, 0.8159, 0.4235], ["Ge", 0.2285, 0.89, 0.5505], ["Ge", 0.3566, 0.1437, 0.5535], ["O", 0.4217, 0.3352, 0.205], ["O", 0.867, 0.9079, 0.289], ["Ge", 0.9327, 0.1487, 0.3294], ["Sc", 0.0337, 0.8872, 0.3637], ["Sc", 0.9032, 0.8852, 0.8787], ["Sc", 0.9927, 0.4355, 0.441], ["Sc", 0.5844, 0.5391, 0.0508], ["Sc", 0.7929, 0.9263, 0.4406], ["O", 0.6136, 0.3387, 0.4894], ["O", 0.1984, 0.7798, 0.6671]]}, "run_times": ["r²SCAN and HSE06 on the channel's crystal in our DFT code (8 atoms): 8 s on 16 vCPUs (Intel Xeon).", "melt, quench and vibrations of the glass with PET-MAD, 6 runs (114 atoms): 2,421 to 2,830 s each on 4 vCPUs (AMD EPYC).", "r²SCAN relaxation of the glass in our DFT code, 6 runs (114 atoms): 245 to 804 s each on 16 vCPUs (AMD EPYC, Intel Xeon).", "levels of the glass in our DFT code, once with HSE06 and twice with dielectric-dependent PBE0, 6 runs (114 atoms): 308 to 1,534 s each on 16 vCPUs (AMD EPYC, Intel Xeon).", "melt and quench of the insulator on the channel with PET-MAD, 10 runs (286 atoms): 560 to 1,545 s each on 16 vCPUs (AMD EPYC, Intel Xeon).", "r²SCAN relaxation of the stack in our DFT code, 10 runs (382 atoms): 212 to 466 s each on 16 vCPUs (AMD EPYC, Intel Xeon)."]}